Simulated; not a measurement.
{"formula": "Bi3ScO6", "space_group": "R-3", "property": "point defect", "of": {"defect": "interstitial O"}, "method": {"name": "r²SCAN supercell at one k-point, searched from several starting structures in PBEsol, corrected for its size, and set against HSE06's band edges", "program": "VASP 6.6.1, with our DFT code for the band edges and the permittivity, and pydefect 0.10.1 for the correction"}, "notes": ["Charges from 0 to −2 were calculated, in a supercell of 60 atoms whose images lie 10.2 Å apart. There, at one mean-value k-point, away from Γ, VASP relaxed nine defect structures with PBEsol, and then, with r²SCAN, the best at each charge that the defect held. A relaxation stops, often at its first step in the second functional, once it is predicted to gain under 4 meV more in the first or 8 meV in the second, and that gain is counted. One that runs out of steps may have up to 50 meV left. The size correction (after Kumagai and Oba) uses a static permittivity of 19 to 36 by axis.", "Only its likeliest places were calculated, so a lower one may have been missed. Only the nearest neighbours are listed, so longer bonds may be left out. In such a compound of Bi, HSE06's gap may be too wide as well as too narrow, and the levels' depths err with it. The edges' error also passes into the formation energies of charged states, and of those with a shallow or localised carrier.", "The remaining notes are on the crystal's structure and ground state.", "With spin–orbit coupling a gap in r²SCAN is usually too narrow, so it needn't be nearer the real one than the gap without."], "caution": "Some of these results are doubtful; see the notes after them.", "values": {"host_band_gap_eV": 3.46, "stable_charges": [0, -2], "further_charges_may_be_stable": true, "transition_levels": [{"charges": "0/-2", "above_valence_band_eV": 1.08, "below_conduction_band_eV": 2.38}], "formation_energy_with_fermi_level_at_valence_band_top_eV": {"0": 1.78, "-2": 3.95}, "formation_energy_with_fermi_level_in_mid_gap_eV": 0.49, "growth_for_these_energies": {"favours_the_defect": "most", "chemical_potentials_from_elements_at_0_K_eV": {"O": -1.1}, "in_equilibrium_with": ["the phases into which the crystal would decompose, in its place", "O₂ gas at 1000 K and 1 bar"]}, "opposite_growth": {"chemical_potentials_from_elements_at_0_K_eV": {"O": -2.14}, "in_equilibrium_with": ["the phases into which the crystal would decompose, in its place", "elemental Bi", "solid Bi₂O₃ from the Materials Project"], "adds_to_formation_energy_eV": 1.04}}, "structure": {"cell": {"a": 10.219, "c": 10.647}, "sites": [["Bi", "18f", 0.0488, 0.2577, 0.2023], ["Sc", "3a", 0, 0, 0], ["Sc", "3b", 0, 0, 0.5], ["O", "18f", 0.0213, 0.1723, 0.8767], ["O", "18f", 0.0533, 0.1965, 0.3928]], "relaxed_in": "r²SCAN", "starting_structure": "a calculated one from the Alexandria database"}, "ground_state": {"method": "r²SCAN", "program": "our DFT code", "energy_above_hull_meV_per_atom": 59, "magnetic_order": "none"}, "notes_on_the_results": {"notes": ["Aligned by the mean electrostatic potential, HSE06's valence-band top lies 0.45 eV below r²SCAN's, and its conduction-band bottom 0.22 eV above r²SCAN's, whose gap is 2.79 eV with the supercell's settings. These values leave out spin–orbit coupling, which narrows the ground state's gap by 0.24 eV. Unless it is said below, a deep level stays put while those edges move, so its depth changes by that edge's shift.", "The level (0/−2) is where those two charges cross, but the charge −1 may be stable between them, since the search for a trapped hole found only one that has at most a quarter of its orbital on any one atom, and whose depth this method can't give. Such a carrier can still be a small polaron that one atom shares with its neighbours. By r²SCAN or r²SCAN+rVV10, with the self-interaction taken out, most that we examined had over two thirds of their orbital on seven atoms. The charge of 0 may not be stable at all, since the state at a charge of −1 may lie lower.", "At a charge of −2, it has 3 Bi at 2.20 to 2.46 Å and 2 O at 2.58 to 2.67 Å. At a charge of 0, it has 3 Bi at 2.20 to 2.54 Å, 1 Sc at 2.31 Å and 2 O at 2.36 to 2.49 Å, and 2 O atoms have moved 0.6 to 0.8 Å away from it.", "These energies put the crystal 59 meV per atom above its competing phases of other formulas, so it is taken as level with them, which narrows the chemical potentials' range or fixes them. From its element at 0 K, whatever else that would form, it costs 1.10 eV less.", "No run was made at a positive charge, since the search stops where PBEsol shows no level of the defect's own for more holes, so such a state isn't ruled out.", "These further numbers aren't settled. A state at a charge of −1 isn't counted, since a carrier might trap itself more deeply. If it is counted, then by r²SCAN's own states, at 0, −1 and −2, the metastable (−1/−2) lies 0.99 eV above the valence-band top. At a charge of −1 the search for a trapped hole found one that is bound by 0.90 eV, but only 22% of it lies on its leading atom. The distortion that traps the hole costs 0.77 eV, so that its light would peak at 1.79 eV.", "O₂ is taken as no richer than at 1000 K and 1 bar, and all else is at 0 K. With the Fermi level less than 1.49 eV below the conduction-band bottom its energy is below zero, so it would form until it had pushed the Fermi level back. No growth is in equilibrium with so unstable a crystal. Its own atoms' chemical potentials are on average 0.06 eV higher than those that are used, and one element's may be many times that, which would shift the formation energies, but not the levels.", "The remaining notes are on the crystal's structure and ground state.", "Without spin–orbit coupling, a wide gap in r²SCAN of an oxide of Bi is typically within about 10% of the measured edge of absorption."], "on_the_method": {"known_error": "This sort of defect wasn't checked systematically, but donors' levels deeper than 0.1 eV were 0.4 eV from measured ones on average, and anion vacancies' 0.6 eV; formation energies were 0.5 eV off for Schottky and Frenkel pairs, nearly all in halides, and a like calculation of neutral oxygen vacancies was 0.8 eV off."}}, "run_times": {"this_property": ["Our DFT code, r²SCAN single point (20 atoms, 54 k-points): 15 s on 4 vCPUs (Intel Xeon 6975P-C).", "Our DFT code, HSE06 single point with band energies (20 atoms, 54 k-points, bands at 1 k-point): 1.8 min on 16 vCPUs (AMD EPYC).", "Our DFT code, r²SCAN single point with band energies (20 atoms, 81 k-points, bands at 4 k-points): 17 s on 4 vCPUs (AMD EPYC).", "Our DFT code, r²SCAN DFPT Γ-point phonons, permittivity and Born charges with their ground state (20 atoms, 54 k-points, further k-points of its own for the field's response): 67 s on 16 vCPUs (AMD EPYC).", "pydefect, finite-size charge corrections, 15 runs: 2 to 6 s each on 4 vCPUs (AMD EPYC), summing to 51 s.", "Its runs, timed or not, include those on the perfect crystal, and any on an element, but not those behind its hull of competing phases."]}}